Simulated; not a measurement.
{"formula": "Ag3Sn2GeTe6", "space_group": "C2/m", "property": "relaxed structure and formation energy", "method": {"name": "r²SCAN+rVV10", "program": "dft"}, "notes": ["A learned potential took the relaxation's first steps, and DFT finished it. No distortion of lower symmetry was looked for, except any that an order of spins or orbitals brings, so the crystal may be unstable against one.", "The values with spin–orbit coupling rest on a further run, with no atom moved. All the others leave it out.", "The hull is built from a list of measured and predicted phases of these elements, in the same method. Most of those were relaxed by a learned potential and then loosely by DFT, which in a few left the potential's cell as it was.", "In our tests the cohesive energies of 22 transition metals missed by 0.4 eV per atom on average, and a compound carries its elements' errors in proportion.", "The states at the Fermi level are averaged over about 0.1 eV.", "A label such as Ag1 counts that element's sites, in the structure's order.", "The formation energy is relative to fcc Ag, grey Sn, diamond Ge and trigonal Te.", "Our list of phases has no other structure of this formula, so none was compared."], "values": {"formation_energy_eV_per_atom": -0.152, "energy_above_hull_meV_per_atom": 8, "cohesive_energy_eV_per_atom": 3.11, "band_gap_eV": 0.0, "states_at_fermi_level_per_eV_per_atom": 0.24, "unenhanced_sommerfeld_coefficient_mJ_per_K2_per_mol_of_atoms": 0.58, "density_g_per_cm3": 7.32, "volume_Å3_per_atom": 26.44, "magnetic_order": "none", "formation_energy_with_spin_orbit_eV_per_atom": -0.145, "band_gap_with_spin_orbit_eV": 0.0, "states_at_fermi_level_with_spin_orbit_per_eV_per_atom": 0.26, "dimensions_of_bonding": 3, "is_polar": false, "nearest_neighbours_Å": {"Ag–Te": 2.94, "Ge–Te": 2.95, "Sn–Te": 2.99}, "neighbours": {"Ag1": "6 Te (2 at 2.94 and 4 at 3.00 Å) [AgTe₆ octahedron]", "Ag2": "6 Te (4 at 2.94 and 2 at 2.96 Å) [AgTe₆ octahedron]", "Sn": "6 Te at 2.99 to 3.06 Å [SnTe₆ octahedron]", "Ge": "6 Te (2 at 2.95 and 4 at 2.96 Å) [GeTe₆ octahedron]", "Te1": "3 Ag at 2.94 Å and 3 Sn (2 at 3.03 and 1 at 3.06 Å)", "Te2": "3 Ag (2 at 2.94 and 1 at 2.96 Å), 1 Ge at 2.95 Å and 2 Sn at 3.01 Å", "Te3": "2 Ge at 2.96 Å, 3 Ag (1 at 2.96 and 2 at 3.00 Å) and 1 Sn at 2.99 Å"}, "lowest_mixture_of_other_formulas": [{"formula": "AgSnTe2", "space_group": "R-3m", "share_of_atoms": 0.667, "formation_energy_eV_per_atom": -0.208, "structure_is_by_analogy": true}, {"formula": "Ag8GeTe6", "space_group": "Pna2_1", "share_of_atoms": 0.156, "formation_energy_eV_per_atom": -0.076, "structure_is_by_analogy": true}, {"formula": "GeTe", "space_group": "R-3m", "share_of_atoms": 0.146, "formation_energy_eV_per_atom": -0.069, "structure_is_from": "Alexandria"}, {"formula": "Te", "share_of_atoms": 0.031}], "energy_above_that_mixture_meV_per_atom": 8}, "structure": {"cell": {"a": 18.38, "b": 4.206, "c": 8.443, "beta": 103.51}, "sites": [["Ag", "2a", 0, 0, 0], ["Ag", "4i", 0.331, 0, 0.6656], ["Sn", "4i", 0.3358, 0, 0.1701], ["Ge", "2c", 0, 0, 0.5], ["Te", "4i", 0.1647, 0, 0.089], ["Te", "4i", 0.1652, 0, 0.5749], ["Te", "4i", 0.4968, 0, 0.7455]], "relaxed_in": "r²SCAN+rVV10", "before_relaxation": {"source": "a calculated one from the Alexandria database", "space_group": "C2/m", "cell": {"a": 18.573, "b": 4.254, "c": 8.533, "beta": 103.24}, "sites": [["Ag", "2a", 0, 0, 0], ["Ag", "4i", 0.3309, 0, 0.6657], ["Sn", "4i", 0.3357, 0, 0.1691], ["Ge", "2c", 0, 0, 0.5], ["Te", "4i", 0.1636, 0, 0.0907], ["Te", "4i", 0.1656, 0, 0.5745], ["Te", "4i", 0.4963, 0, 0.7458]]}}, "notes_on_the_results": {"notes": ["Through its 6 Te, Ag1 shares edges with 6 Ag, 4 Sn and 2 Ge, and corners with 2 Sn and 4 Ge. Through its 6 Te, Ag2 shares edges with 6 Ag, 4 Sn and 2 Ge, and corners with 5 Sn and 1 Ge. Through its 6 Te, Sn shares edges with 6 Ag, 4 Sn and 2 Ge, and corners with 6 Ag. Through its 6 Te, Ge shares edges with 6 Ag, 4 Sn and 2 Ge, and corners with 6 Ag.", "No lower state came from starting with parallel spins."], "on_the_method": {"known_error": "On compounds with a large volume per atom in our tests, it missed measured formation enthalpies by 0.06 eV per atom and volumes by 1.7% on average. Its competing phases and elements may have used any of our builds. Put on one zero, their energies agreed within 0.13 meV per atom in nine of ten, but about one magnetic run in fifty ended in another state."}}, "run_times": {"relaxation_and_ground_state": ["The learned potential PET-MAD, first guess at the structure, which DFT may not use (12 atoms): 15 s on 4 vCPUs (AMD EPYC).", "r²SCAN+rVV10 single point (12 atoms, 36 k-points, spin-polarised): 24 s on 4 vCPUs (AMD EPYC).", "r²SCAN+rVV10 single point, 4 runs (12 atoms): from 7 s (120 k-points, light settings) to 15 s (288 k-points) on 16 vCPUs (AMD EPYC), summing to 48 s.", "r²SCAN+rVV10 relaxation, 2 runs (12 atoms, 5 steps): 18 s (135 k-points) and 30 s (288 k-points) on 16 vCPUs (AMD EPYC).", "r²SCAN+rVV10 single point with band energies (12 atoms, 160 k-points, bands at 225 k-points): 24 s on 16 vCPUs (AMD EPYC).", "r²SCAN+rVV10 single point with density of states (12 atoms, 80 k-points, 640-point k-mesh for the density of states): 22 s on 16 vCPUs (AMD EPYC).", "r²SCAN+rVV10+SOC single point with density of states (12 atoms, 80 k-points, 640-point k-mesh for the density of states): 73 s on 16 vCPUs (AMD EPYC).", "Together these used 60 vCPU-minutes."]}}